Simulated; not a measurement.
{"formula": "Pr5Ru2O12", "space_group": "C2/m", "property": "band gap and magnetic moments under pressure", "method": {"name": "r²SCAN, from cells of slightly less and more volume with the shape and atoms relaxed, at 0 K", "program": "our DFT code", "known_error": "In our tests of r²SCAN on nine mostly stiff crystals without moments, the gap's dE/d ln V was on average 1.0 eV from the measured one and its dE/dP 7 meV per GPa, though a soft crystal's error per GPa can be many times that, and those tests say nothing of a magnet's slopes; none of those tests used our PAW files with 4f in the core."}, "notes": ["The remaining notes are on the crystal's structure and ground state.", "Pr is calculated as trivalent, with its 4f electrons held in the core, so their moment and levels are left out. Its PAW file is pslibrary's, regenerated with an added f projector that was set by agreement with VASP.", "Pr's filled 4f level can really lie above the anions' bands, and narrow the gap greatly.", "r²SCAN can choose the wrong magnetic order, or give one to a crystal that really has none."], "caution": "Some of these results are doubtful; see the notes after them.", "values": {"gap_slope_with_pressure_meV_per_GPa": null, "gap_slope_with_log_volume_eV": null, "least_direct_gap_slope_with_log_volume_eV": null, "log_moment_slope_with_log_volume": 0.11, "hydrostatic_bulk_modulus_GPa": 151}, "structure": {"cell": {"a": 12.854, "b": 5.998, "c": 7.697, "beta": 107.4}, "sites": [["Pr", "2a", 0, 0, 0], ["Pr", "4i", 0.3068, 0, 0.1434], ["Pr", "4i", 0.3087, 0, 0.6664], ["Ru", "4h", 0, 0.2353, 0.5], ["O", "4i", 0.0009, 0, 0.6824], ["O", "4i", 0.5, 0, 0.3328], ["O", "8j", 0.1547, 0.2506, 0.0778], ["O", "8j", 0.1576, 0.2543, 0.5775]], "relaxed_in": "r²SCAN", "starting_structure": "a calculated one from the Materials Project"}, "ground_state": {"method": "r²SCAN", "program": "our DFT code", "energy_above_hull_meV_per_atom": 0, "band_gap_eV": 1.22, "magnetic_order_without_4f_moments": "antiferromagnetic"}, "notes_on_the_results": {"notes": ["With 2% less and more volume (steps of 0.02 in ln V), and the shape and atoms relaxed, in the same magnetic order, the pressure changes by +3.16 and −2.89 GPa, which is a bulk modulus of 151 GPa. Each 1% of volume changes a by 0.27%, b by 0.35% and c by 0.38%, and the angles too.", "The r²SCAN gap changes by +14 meV when squeezed and by −43 meV when stretched. Those make no single slope. The squeezed side alone gives a dE/d ln V of −0.69 eV and the stretched side −2.16, and neither counts as a result.", "The least direct gap changes by +14 meV when squeezed and by −49 meV when stretched. Those make no single slope. The squeezed side alone gives a dE/d ln V of −0.70 eV and the stretched side −2.44, and neither counts as a result.", "The integral of the spin density's size, which is 0.26 μB per atom, changes by −0.22% when squeezed and by +0.20% when stretched, so d ln m/d ln V is 0.11.", "The remaining notes are on the crystal's structure and ground state.", "Without a U, the gap in r²SCAN of a compound with moments on an open d shell can be several times too narrow.", "The ground state leaves out spin–orbit coupling, which is strong on Ru, and can change or remove the moments, and with them the order and any gap."]}, "run_times": {"this_property": ["Our DFT code, r²SCAN relaxation in a fixed cell, 9 runs (38 atoms, 80 k-points, spin-polarised): from 81 s (1 step) to 3.7 min (6 steps) on 16 vCPUs (AMD EPYC), summing to 27 min.", "Our DFT code, r²SCAN single point with band energies, 3 runs (38 atoms, 80 k-points, bands at 67 k-points, spin-polarised): 86 s to 1.7 min each on 16 vCPUs (AMD EPYC), summing to 4.9 min.", "Together these used 8.4 vCPU-hours."]}}